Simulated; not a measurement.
{"formula": "YMnInTe3", "space_group": "Cmcm", "property": "relaxed structure and formation energy", "method": {"name": "r²SCAN+rVV10", "program": "our DFT code"}, "notes": ["A learned potential took the relaxation's first steps, and DFT finished it. No distortion of lower symmetry was looked for, except any that an order of spins or orbitals brings, so the crystal may be unstable against one.", "The values with spin–orbit coupling rest on a further run, with no atom moved and the spins started along c. All the others leave it out. In our tests on six compounds, our DFT code and VASP differed by 0.01 eV per atom on average in the coupling's effect on the formation energy.", "The hull is built from a list of measured and predicted phases of these elements, in the same method. Most of those were relaxed by a learned potential and then loosely by DFT, which in a few left the potential's cell as it was.", "In our tests the cohesive energies of 22 transition metals missed by 0.4 eV per atom on average, and a compound carries its elements' errors in proportion.", "A label such as Te1 counts that element's sites, in the structure's order.", "Our list of phases has no other structure of this formula, so none was compared.", "Its gap is called direct or indirect in the zone of the magnetic cell, which is twice as large as the crystal's primitive cell and folds its bands.", "Without a U, the gap in r²SCAN+rVV10 of a compound with moments on an open d shell can be several times too narrow.", "r²SCAN+rVV10 can choose the wrong magnetic order, or give one to a crystal that really has none."], "structure": {"cell": {"a": 4.351, "b": 15.004, "c": 11.546}, "sites": [["Y", "4a", 0, 0, 0], ["Mn", "4c", 0, 0.4632, 0.25], ["In", "4c", 0, 0.7565, 0.25], ["Te", "4c", 0, 0.0748, 0.25], ["Te", "8f", 0, 0.3614, 0.0584]], "relaxed_in": "r²SCAN+rVV10", "before_relaxation": {"source": "a calculated one from the Open Quantum Materials Database", "space_group": "Cmcm", "cell": {"a": 4.375, "b": 15.257, "c": 11.594}, "sites": [["Y", "4a", 0, 0, 0], ["Mn", "4c", 0, 0.463, 0.25], ["In", "4c", 0, 0.7578, 0.25], ["Te", "4c", 0, 0.0739, 0.25], ["Te", "8f", 0, 0.363, 0.0593]]}}, "values": {"formation_energy_eV_per_atom": -0.933, "energy_above_hull_meV_per_atom": 31, "cohesive_energy_eV_per_atom": 3.93, "band_gap_eV": 1.08, "gap_is_direct": false, "least_direct_gap_eV": 1.19, "density_g_per_cm3": 5.65, "volume_Å3_per_atom": 31.4, "magnetic_order": "antiferromagnetic", "kind_of_order_is_decided_in_this_method": true, "net_moment_μB_per_formula_unit": 0.0, "formation_energy_with_spin_orbit_eV_per_atom": -0.923, "band_gap_with_spin_orbit_eV": 1.02, "dimensions_of_bonding": 3, "is_polar": false, "nearest_neighbours_Å": {"Mn–Te": 2.69, "Y–Te": 3.08, "In–Te": 3.48}, "neighbours": {"Y": "6 Te (4 at 3.08 and 2 at 3.10 Å) [YTe₆ octahedron]", "Mn": "4 Te (2 at 2.69 and 2 at 2.75 Å) [MnTe₄ tetrahedron]", "In": "8 Te (4 at 3.48, 2 at 3.49 and 2 at 3.98 Å) and 2 Mn at 3.79 Å", "Te1": "2 Mn at 2.75 Å (105° apart), 2 Y at 3.10 Å and 2 In at 3.49 Å", "Te2": "1 Mn at 2.69 Å, 2 Y at 3.08 Å and 3 In (2 at 3.48 and 1 at 3.98 Å)"}, "shortest_distances_of_other_pairs_Å": {"Y–Mn": 3.66}, "lowest_mixture_of_other_formulas": [{"formula": "Y2Te3", "space_group": "Fddd", "share_of_atoms": 0.417, "formation_energy_eV_per_atom": -1.685, "structure_is_from": "the Materials Project"}, {"formula": "MnTe", "space_group": "P4/nmm", "share_of_atoms": 0.333, "formation_energy_eV_per_atom": -0.568, "structure_is_from": "our own calculations"}, {"formula": "In4Te3", "space_group": "Pnnm", "share_of_atoms": 0.194, "formation_energy_eV_per_atom": -0.377, "structure_is_from": "the Materials Project"}, {"formula": "In", "share_of_atoms": 0.056}], "energy_above_that_mixture_meV_per_atom": 31}, "notes_on_the_results": {"notes": ["Through its 6 Te, Y shares edges with 2 Y, 4 Mn and 6 In, and corners with 2 Y (Y–Te–Y 138°) and 4 In. Through its 4 Te, Mn shares edges with 4 Y and 3 In, and corners with 2 Mn (Mn–Te–Mn 105°) and 4 In. Through its 8 Te, In shares faces with 2 In, edges with 6 Y, 3 Mn and 4 In, and corners with 4 Y and 4 Mn.", "The formation energy is relative to hcp Y (ferromagnetic in r²SCAN+rVV10, unlike the real metal; the moments lower that metal by about 40 meV per Y atom), antiferromagnetic δ-Mn (lower in r²SCAN+rVV10 than its usual form), fcc In and trigonal Te.", "The MnTe in the mixture lies 12 meV per atom below its usual form, which is in space group P6_3/mmc (COD 1537607)."], "on_the_method": {"known_error": "On compounds with a large volume per atom in our tests, it missed measured formation enthalpies by 0.06 eV per atom and volumes by 1.7% on average. Its competing phases and elements may have used any of our builds. Put on one zero, their energies agreed within 0.13 meV per atom in nine of ten, but about one magnetic run in fifty ended in another state."}}, "run_times": {"relaxation_and_ground_state": ["The learned potential PET-OMat, first guess at the structure, which DFT may not use (12 atoms): 11 s on 4 vCPUs (AMD EPYC).", "Our DFT code, r²SCAN+rVV10 single point (12 atoms, 24 k-points, spin-polarised): 16 s on 4 vCPUs (AMD EPYC).", "Our DFT code, r²SCAN+rVV10 single point, 12 runs (spin-polarised): from 7 s (12 atoms, 81 k-points, light settings) to 25 s (24 atoms, 40 k-points, light settings) on 16 vCPUs (AMD EPYC), summing to 3.3 min.", "Our DFT code, r²SCAN+rVV10 relaxation, 4 runs (spin-polarised): from 14 s (12 atoms, 120 k-points, 2 steps) to 55 s (24 atoms, 60 k-points, 3 steps) on 16 vCPUs (AMD EPYC), summing to 2.1 min.", "Our DFT code, r²SCAN+rVV10 single point with band energies, 4 runs (24 atoms, spin-polarised): from 23 s (8 k-points, bands at 14 k-points) to 1.7 min (60 k-points, bands at 70 k-points) on 16 vCPUs (AMD EPYC), summing to 4.6 min.", "Our DFT code, r²SCAN+rVV10+SOC single point with band energies (24 atoms, 8 k-points, bands at 14 k-points): 68 s on 16 vCPUs (AMD EPYC).", "Together these used 3.0 vCPU-hours."]}}